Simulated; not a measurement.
{"formula": "C12H18Br4", "space_group": "Cc", "property": "point defect", "of": {"defect": "F on Br's site", "site": ["Br", "4a", 0.2785, 0.3263, 0.7948]}, "method": {"name": "HSE06 supercell at one k-point, with the atoms held where r²SCAN+rVV10 left them after a search in PBEsol, and corrected for its size", "program": "VASP 6.6.1, with our DFT code for the band gap and the permittivities, and pydefect 0.10.1 for the correction"}, "notes": ["Charges from +2 to −2 were calculated, in a supercell of 204 atoms whose images lie 11.4 Å apart. There, at one mean-value k-point, away from Γ, VASP relaxed 18 defect structures with PBEsol, and then, with r²SCAN+rVV10, the best at each charge that the defect held. A relaxation stops, often at its first step in the second functional, once it is predicted to gain under 4 meV more in the first or 8 meV in the second, and that gain is counted. One that runs out of steps may have up to 50 meV left. The size correction (after Kumagai and Oba) uses a static permittivity of 2.9 to 3.2 by axis. Of three sites it is on the one that is lowest at a charge of 0, by 0.03 and 0.09 eV in PBEsol. Its other charges were started only there, and on another site its levels may differ. Of the four sites that Br has, only three were calculated.", "The remaining notes are on the crystal's structure and ground state.", "In a crystal of molecules, the gap in r²SCAN+rVV10 was typically 35 to 45% narrower than by G₀W₀ in our tests."], "caution": "Some of these results are doubtful; see the notes after them.", "values": {"host_band_gap_eV": 5.36, "stable_charges": null, "transition_levels": [{"charges": "0/-2", "above_valence_band_eV": null, "below_conduction_band_eV": null}]}, "structure": {"cell": {"a": 6.545, "b": 31.113, "c": 7.548, "beta": 108.2}, "sites": [["C", "4a", 0, 0.0491, 0], ["C", "4a", 0.0085, 0.0815, 0.685], ["C", "4a", 0.1967, 0.1051, 0.2447], ["C", "4a", 0.2086, 0.1086, 0.7373], ["C", "4a", 0.2106, 0.0658, 0.1306], ["C", "4a", 0.2081, 0.1514, 0.7276], ["C", "4a", 0.3346, 0.1904, 0.0943], ["C", "4a", 0.3914, 0.2121, 0.9366], ["C", "4a", 0.3915, 0.4221, 0.3332], ["C", "4a", 0.4026, 0.1796, 0.7861], ["C", "4a", 0.4097, 0.1286, 0.3313], ["C", "4a", 0.4786, 0.1535, 0.1872], ["H", "4a", 0.0342, 0.3948, 0.899], ["H", "4a", 0.021, 0.017, 0.9513], ["H", "4a", 0.0443, 0.2709, 0.4905], ["H", "4a", 0.0487, 0.34, 0.3345], ["H", "4a", 0.0436, 0.0492, 0.6457], ["H", "4a", 0.0539, 0.1681, 0.6786], ["H", "4a", 0.0766, 0.1268, 0.1556], ["H", "4a", 0.1312, 0.0956, 0.3552], ["H", "4a", 0.1702, 0.1782, 0.043], ["H", "4a", 0.2333, 0.4362, 0.2646], ["H", "4a", 0.2682, 0.2361, 0.8747], ["H", "4a", 0.3184, 0.0707, 0.0474], ["H", "4a", 0.3629, 0.0918, 0.784], ["H", "4a", 0.3642, 0.3899, 0.3804], ["H", "4a", 0.3941, 0.1505, 0.4391], ["H", "4a", 0.3921, 0.4044, 0.0615], ["H", "4a", 0.4161, 0.1984, 0.6675], ["H", "4a", 0.4901, 0.132, 0.0766], ["Br", "4a", 0.2785, 0.3263, 0.7948], ["Br", "4a", 0.2901, 0.46, 0.6397], ["Br", "4a", 0.3119, 0.2344, 0.2777], ["Br", "4a", 0.3645, 0.02, 0.3069]], "relaxed_in": "r²SCAN+rVV10", "starting_structure": "a measured one from the Crystallography Open Database"}, "ground_state": {"method": "r²SCAN+rVV10", "program": "our DFT code", "energy_above_hull_meV_per_atom": 88, "magnetic_order": "none"}, "notes_on_the_results": {"notes": ["VASP then ran HSE06 on three of the defect's structures and on the perfect cell, with the atoms held. Those are the states that were stable in r²SCAN or might become so, and the hybrid hasn't tested any other charge. The valence-band top is the perfect cell's highest level, moved by r²SCAN's step from its k-point to the true top, and the gap of 5.4 eV is HSE06's by our DFT code.", "The study in r²SCAN has these doubts. At a charge of −2, but for the move of the conduction-band bottom to HSE06's, electrons are bound hardly more deeply than in the perfect crystal, if at all, and may lie on the host. So that charge isn't counted. Whether a charge more negative than 0 is stable isn't known, since that turns on an energy that this method can't give. The hybrid ran only on its structures, so a level beside a charge of −2 isn't settled here either.", "As the Fermi level rises through the gap, the defect's charge seems to go from 0 to −2. (0/−2) isn't settled, and came out 4.22 eV above the valence-band top and 1.14 eV below the conduction-band bottom. It takes more than one electron at once (negative U), and there the charge −1 lies 0.13 eV higher. No positive state was found to be stable in the gap.", "Counting from the valence-band top, the study from r²SCAN+rVV10's energies, in the same gap, has (0/−2) at 3.99 eV. Not all of that study's levels are settled.", "At a charge of 0, it has 1 C at 1.42 Å, where Br had 1 C at 1.98 Å, and lies 0.5 Å off the site. At a charge of −2, it has 2 H at 1.66 to 1.85 Å, where Br had 1 C at 1.98 Å (of which 1 C is now 3.55 Å away), and lies 2.7 Å off the site, and one Br atom has moved 1.3 Å off its site.", "At a charge of −2 it has moved so far that it is really an interstitial beside a vacancy. An electron that might trap itself beside it wasn't sought. Only the nearest neighbours are listed, so longer bonds may be left out.", "HSE06 often makes so wide a gap too narrow, by a few tenths of an eV or, in the widest, by over 2 eV, so levels may lie further from one edge or both than is given, and one just inside the true gap may be missed."], "on_the_method": {"known_error": "This sort of defect wasn't checked systematically, but donors' levels deeper than 0.1 eV were 0.3 eV from measured ones on average, and anion vacancies' 0.5 eV."}}, "run_times": {"this_property": ["Our DFT code, r²SCAN single point, 2 runs (68 atoms): 12 s (15 k-points) and 27 s (60 k-points) on 16 vCPUs (AMD EPYC).", "Our DFT code, r²SCAN single point with band energies, 3 runs (68 atoms): from 17 s (15 k-points, bands at 13 k-points) to 29 s (15 k-points, bands at 35 k-points) on 16 vCPUs (AMD EPYC), summing to 65 s.", "Our DFT code, HSE06 single point with band energies (68 atoms, 9 k-points, bands at 2 k-points): 2.0 min on 32 vCPUs (AMD EPYC).", "Our DFT code, r²SCAN DFPT Γ-point phonons, permittivity and Born charges with their ground state (68 atoms, 15 k-points, further k-points of its own for the field's response): 5.5 min on 16 vCPUs (AMD EPYC).", "pydefect, finite-size charge corrections, 19 runs: 2 to 3 s each on 4 vCPUs (AMD EPYC), summing to 44 s.", "Its runs, timed or not, include those on the perfect crystal, and the semilocal search for the defect's structures."]}}